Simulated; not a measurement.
{"formula": "BaRu2BP", "space_group": "I4mm", "property": "Bader charges", "method": {"name": "r²SCAN, with Bader's analysis of the density", "program": "our DFT code", "known_error": "In our tests on over 100 crystals, our DFT code's and VASP's mean charges of an element differed by 0.01 e in the median, and by about 0.3 e at most, in perchlorates, where our DFT code's match a calculation with all the electrons."}, "notes": ["A Bader charge is not an oxidation state: in a salt it's usually smaller, and in an alloy it also counts how the atoms share the space.", "Our own script averages the atoms' charges, and gives any maximum of the density on a bond between two like atoms of a non-metal or metalloid to those atoms.", "Electrons between the atoms, as in an electride, count as an atom's unless the density has a maximum there."], "structure": {"cell": {"a": 4.039, "c": 11.544}, "sites": [["Ba", "2a", 0, 0, 0], ["Ru", "4b", 0, 0.5, 0.2416], ["B", "2a", 0, 0, 0.6856], ["P", "2a", 0, 0, 0.3343]], "relaxed_in": "r²SCAN", "starting_structure": "a calculated one from the Open Quantum Materials Database"}, "values": {"mean_charges_e": {"Ba": 1.31, "Ru": -0.22, "B": -0.34, "P": -0.54}, "mean_basin_volumes_Å3": {"Ba": 26.2, "Ru": 17.8, "B": 12.5, "P": 19.9}}, "ground_state": {"method": "r²SCAN", "program": "our DFT code", "energy_above_hull_meV_per_atom": 0, "magnetic_order": "none"}, "run_times": {"this_property": ["Our DFT code, r²SCAN single point with Bader charges (5 atoms, 864 k-points): 17 s on 4 vCPUs (AMD EPYC)."]}}